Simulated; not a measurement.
{"formula": "Ba2CuIrO6", "space_group": "I4/m", "property": "relaxed structure and formation energy", "method": {"name": "r²SCAN", "program": "dft", "known_error": "On oxides and halides in our tests, it missed measured formation enthalpies by 0.07 eV per atom and volumes by 1% on average. Its competing phases and elements may have used one too. Put on one zero, their energies agreed within 0.13 meV per atom in nine of ten, but about one magnetic run in fifty ended in another state."}, "notes": ["A learned potential took the relaxation's first steps, and DFT finished it. No distortion of lower symmetry was looked for, except any that an order of spins or orbitals brings, so the crystal may be unstable against one.", "The values with spin–orbit coupling rest on a further run, with no atom moved and the spins started along c. All the others leave it out.", "The hull is built from a list of measured and predicted phases of these elements, in the same method. Most of those were relaxed by a learned potential and then loosely by DFT, which in a few left the potential's cell as it was.", "In our tests the cohesive energies of 22 transition metals missed by 0.4 eV per atom on average, and a compound carries its elements' errors in proportion.", "A label such as O1 counts that element's sites, in the structure's order.", "The formation energy is relative to bcc Ba, fcc Cu, fcc Ir and O₂ molecules.", "Our list of phases has no other structure of this formula, so none was compared.", "Its gap is called direct or indirect in the zone of the magnetic cell, which is twice as large as the crystal's primitive cell and folds its bands.", "The magnetic orders were compared without spin–orbit coupling, which is strong on Ir, and can change which is lowest.", "r²SCAN can choose the wrong magnetic order, or give one to a crystal that really has none."], "caution": "Some of these results are doubtful; see the notes after them.", "structure": {"cell": {"a": 5.53, "c": 8.709}, "sites": [["Ba", "4d", 0, 0.5, 0.25], ["Cu", "2a", 0, 0, 0], ["Ir", "2b", 0, 0, 0.5], ["O", "4e", 0, 0, 0.2785], ["O", "8h", 0.2308, 0.2727, 0]], "relaxed_in": "r²SCAN", "before_relaxation": {"source": "a calculated one, made by putting other elements into a structure from the Materials Project or the Crystallography Open Database and relaxing it with the learned potential PET-OMat", "space_group": "I4/m", "cell": {"a": 5.591, "c": 8.876}, "sites": [["Ba", "4d", 0, 0.5, 0.25], ["Cu", "2a", 0, 0, 0], ["Ir", "2b", 0, 0, 0.5], ["O", "4e", 0, 0, 0.2794], ["O", "8h", 0.2187, 0.287, 0]]}}, "values": {"formation_energy_eV_per_atom": -1.794, "energy_above_hull_meV_per_atom": 14, "cohesive_energy_eV_per_atom": 5.01, "band_gap_eV": 0.54, "gap_is_direct": false, "least_direct_gap_eV": 0.63, "density_g_per_cm3": 7.81, "volume_Å3_per_atom": 13.32, "magnetic_order": "antiferromagnetic", "kind_of_order_is_decided_in_this_method": true, "net_moment_μB_per_formula_unit": 0.0, "formation_energy_with_spin_orbit_eV_per_atom": -1.802, "band_gap_with_spin_orbit_eV": 0.47, "dimensions_of_bonding": 3, "is_polar": false, "nearest_neighbours_Å": {"Ir–O": 1.93, "Cu–O": 1.98, "Ba–O": 2.78}, "neighbours": {"Ba": "12 O (4 at 2.78, 4 at 2.82 and 4 at 3.04 Å) [BaO₁₂ cuboctahedron]", "Cu": "6 O (4 at 1.98 and 2 at 2.43 Å) [CuO₆ octahedron, uneven bonds]", "Ir": "6 O (2 at 1.93 and 4 at 1.95 Å) [IrO₆ octahedron]", "O1": "1 Ir at 1.93 Å, 1 Cu at 2.43 Å (Ir–O–Cu 180°) and 4 Ba at 2.78 Å", "O2": "1 Ir at 1.95 Å, 1 Cu at 1.98 Å (Ir–O–Cu 170°) and 4 Ba (2 at 2.82 and 2 at 3.04 Å)"}, "shortest_distances_of_other_pairs_Å": {"Ba–Cu": 3.52, "Ba–Ir": 3.52, "Ba–Ba": 3.91, "Cu–Ir": 3.91}, "lowest_mixture_of_other_formulas": [{"formula": "Ba2IrO5", "space_group": "Pnma", "share_of_atoms": 0.8, "formation_energy_eV_per_atom": -2.066, "structure_is_from": "Alexandria"}, {"formula": "CuO", "space_group": "C2/c", "share_of_atoms": 0.2, "formation_energy_eV_per_atom": -0.771, "structure_is_from": "the Materials Project"}], "energy_above_that_mixture_meV_per_atom": 14}, "notes_on_the_results": {"notes": ["Through its 12 O, Ba shares faces with 6 Ba, 4 Cu and 4 Ir, and corners with 12 Ba. Through its 6 O, Cu shares faces with 8 Ba, and corners with 6 Ir. Through its 6 O, Ir shares faces with 8 Ba, and corners with 6 Cu.", "In its magnetic order, a distortion shifts atoms by up to 0.03 Å, which is averaged out in the structure that is given. Before that averaging, Cu has 6 O (4 at 1.96 to 2.00 and 2 at 2.42 to 2.43 Å).", "Without a U, the gap in r²SCAN of a compound with moments on an open d shell can be several times too narrow."]}, "run_times": {"relaxation_and_ground_state": ["The learned potential PET-MAD, first guess at the structure, which DFT may not use (10 atoms): 10 s on 4 vCPUs (AMD EPYC).", "r²SCAN single point, 6 runs: from 7 s (10 atoms, 128 k-points, light settings) to 31 s (20 atoms, 64 k-points, spin-polarised, light settings) on 4 vCPUs (AMD EPYC), summing to 1.7 min.", "r²SCAN single point, 5 runs (20 atoms, spin-polarised): from 9 s (64 k-points, light settings) to 2.0 min (500 k-points) on 16 vCPUs (AMD EPYC), summing to 3.0 min.", "r²SCAN relaxation, 7 runs (spin-polarised): from 10 s (10 atoms, 300 k-points, 2 steps) to 67 s (20 atoms, 90 k-points, 8 steps) on 16 vCPUs (AMD EPYC), summing to 3.6 min.", "r²SCAN single point with band energies, 4 runs (20 atoms, spin-polarised): from 31 s (60 k-points, bands at 14 k-points) to 2.7 min (500 k-points, bands at 275 k-points) on 16 vCPUs (AMD EPYC), summing to 7.7 min.", "r²SCAN+SOC single point with band energies (20 atoms, 60 k-points, bands at 14 k-points): 3.1 min on 16 vCPUs (AMD EPYC).", "Together these used 4.8 vCPU-hours."]}}